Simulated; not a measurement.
{"formula": "BaMg4Mn6O15", "space_group": "Im-3m", "property": "plasma frequency and Fermi velocity", "method": {"name": "r²SCAN+U (U = 1.7 eV on Mn)", "program": "The DFT code and BoltzTraP2 26.3.1", "known_error": "In our tests on 28 metals, its plasma frequencies missed the measured ones by 13% in the median and were mostly too high, most of all in the magnets Fe and FeSn, at 1.7 and 2.6 times the measured."}, "notes": ["BoltzTraP2 interpolated the bands from 231 irreducible k-points. The sums over the Fermi surface are at 300 K, without spin–orbit coupling. The plasma frequency is Drude's, unscreened. All electrons are taken to have one mean free path λ, which isn't calculated. Correlations that make electrons heavier are left out.", "These figures depend on the U, and this method can leave a real Mott insulator metallic.", "These are the figures of the magnetic order that is given, and can change much with that order.", "The remaining notes are on the crystal's structure and ground state.", "r²SCAN+U can choose the wrong magnetic order, or give one to a crystal that really has none."], "caution": "The crystal's structure or ground state is in some doubt; see the notes after the results.", "structure": {"cell": {"a": 8.273}, "sites": [["Ba", "2a", 0, 0, 0], ["Mg", "8c", 0.25, 0.25, 0.25], ["Mn", "12d", 0.25, 0, 0.5], ["O", "6b", 0, 0.5, 0.5], ["O", "24h", 0, 0.266, 0.266]], "relaxed_in": "r²SCAN+U (U = 1.7 eV on Mn)", "starting_structure": "a guess, made by putting other elements into another crystal's structure, and relaxing or resizing it with learned potentials"}, "values": {"plasma_frequency_eV": 1.82, "rms_fermi_velocity_1e5_m_per_s": 4.76, "resistivity_times_mean_free_path_1e-16_ohm_m2": 71.6, "spin_polarisation_of_current_percent": 100}, "ground_state": {"method": "r²SCAN+U", "program": "dft", "energy_above_hull_meV_per_atom": 2, "magnetic_order": "ferromagnetic"}, "notes_on_the_results": {"notes": ["The mean plasma frequency is 1.82 eV for the majority spin and 0.00 eV for the minority spin, which add in squares. In these sums the two spins have 0.06 and 0.00 states per eV and atom. With one relaxation time, the current's spin polarisation is 100%, in favour of the majority spin.", "The remaining notes are on the crystal's structure and ground state.", "The crystal's relaxation began in space group R32 with 26 atoms in the primitive cell, and ended within 0.03 Å of the higher symmetry of space group Im-3m.", "The crystal comes out as a metal with its U, which suits insulators: a U favours moments, and an order of charges or orbitals that would open a gap can be missed."]}, "run_times": {"this_property": ["r²SCAN+U single point with band energies, 5 runs (26 atoms, 432 k-points, spin-polarised): from 64 s (bands at 43 k-points) to 4.2 min (bands at 320 k-points) on 16 vCPUs (AMD EPYC), summing to 13 min.", "BoltzTraP2, band interpolation and Boltzmann transport, 3 runs (26 atoms, 4 bands): from 3 s (43 irreducible k-points) to 4 s (231 irreducible k-points) on 4 vCPUs, summing to 10 s.", "Together these used 3.5 vCPU-hours."]}}